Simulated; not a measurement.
{"formula": "Sc6Al2O", "space_group": "Fm-3m", "property": "phonon spectrum", "method": {"name": "harmonic phonons by finite displacements in r²SCAN", "program": "The DFT code for the forces and phonopy 4.13 for the interpolation, with our own scripts for the force constants and sums", "known_error": "In our tests on crystals that r²SCAN makes magnetic metals, the highest optical frequency at Γ, without any longitudinal shift, was typically 4% from the measured one and at worst 19% (12 crystals), but it gave a stable ferromagnet (hcp Co) a large imaginary mode in two programs."}, "notes": ["The force constants are from frozen waves at 4 distinct wavevectors, on a superlattice that is at least 12 Å across.", "Its magnetic state has less symmetry than its space group, as has any distortion that comes with it, which can split modes, and where it makes two kinds of one named point, the softer is listed.", "The electrons are smeared by 0.15 eV, which weakens any anomaly that comes from the Fermi surface.", "The sums over the modes are given whether or not the crystal survives to each temperature, and leave out anharmonicity, thermal expansion, the electrons' part and the spins' part.", "The k-points can move a metal's low modes far: in our tests a denser mesh raised one by half in one metal, and made a large imaginary one real in another.", "The spectrum is that of this magnetic state, and weak moments that the real metal lacks could hide an instability.", "An instability that the Fermi surface causes between the calculated wavevectors could be missed, as could a weak one to a uniform strain.", "The Debye temperature is that of a Debye spectrum with the same mean frequency, and can lie far from the usual one, which rests on the sound waves.", "The dispersion's lines are in the reciprocal axes of the conventional cell, and run from Γ up to the wave that doubles the primitive cell. A point with * is interpolated, which is least sure for the lowest branches, and can make a real mode imaginary. The moments make some equivalent directions unlike. Each line is only one of those, and its indices don't say which."], "caution": "The crystal's structure or ground state is in some doubt; see the notes after the results.", "values": {"has_imaginary_modes": false, "highest_frequency_cm-1": 427, "optical_frequencies_at_gamma_cm-1": [105, 105, 106, 170, 170, 174, 185, 191, 191, 203, 203, 204, 221, 221, 223, 230, 230, 233, 242, 242, 294, 417, 417, 427], "frequencies_at_zone_boundary_cm-1": {"L": [84, 84, 114, 114, 154, 156, 156, 157, 161, 162, 163, 178, 199, 200, 204, 220, 226, 230, 233, 235, 236, 239, 245, 293, 406, 409, 420], "X": [87, 137, 139, 140, 145, 150, 151, 157, 160, 164, 164, 181, 191, 198, 209, 212, 218, 225, 229, 234, 237, 240, 246, 284, 396, 405, 415]}, "dispersion_cm-1": {"(ζ, 0, 0)": {"ζ = 0": [0, 0, 0, 105, 105, 106, 170, 170, 174, 185, 191, 191, 203, 203, 204, 221, 221, 223, 230, 230, 233, 242, 242, 294, 417, 417, 427], "ζ = 1/2*": [78, 82, 97, 113, 125, 126, 168, 172, 173, 178, 180, 190, 192, 195, 197, 219, 221, 226, 232, 233, 235, 237, 240, 293, 408, 412, 421], "ζ = 1": [87, 137, 139, 140, 145, 150, 151, 157, 160, 164, 164, 181, 191, 198, 209, 212, 218, 225, 229, 234, 237, 240, 246, 284, 396, 405, 415]}, "(ζ, ζ, 0)": {"ζ = 0": [0, 0, 0, 105, 105, 106, 170, 170, 174, 185, 191, 191, 203, 203, 204, 221, 221, 223, 230, 230, 233, 242, 242, 294, 417, 417, 427], "ζ = 1/2*": [74, 103, 111, 127, 133, 148, 157, 157, 167, 168, 180, 181, 189, 198, 207, 220, 227, 232, 233, 233, 235, 236, 242, 290, 408, 409, 417], "ζ = 1": [87, 137, 139, 140, 145, 150, 151, 157, 160, 164, 164, 181, 191, 198, 209, 212, 218, 225, 229, 234, 237, 240, 246, 284, 396, 405, 415]}, "(ζ, ζ, ζ)": {"ζ = 0": [0, 0, 0, 105, 105, 106, 170, 170, 174, 185, 191, 191, 203, 203, 204, 221, 221, 223, 230, 230, 233, 242, 242, 294, 417, 417, 427], "ζ = 1/4*": [50, 53, 108, 108, 114, 125, 167, 170, 177, 180, 183, 188, 190, 198, 200, 219, 224, 227, 232, 233, 233, 236, 243, 295, 412, 413, 423], "ζ = 1/2": [84, 84, 114, 114, 154, 156, 156, 157, 161, 162, 163, 178, 199, 200, 204, 220, 226, 230, 233, 235, 236, 239, 245, 293, 406, 409, 420]}}, "density_of_states": {"bin_width_cm-1": 25, "percent_of_modes": [0, 0, 1, 4, 7, 10, 15, 14, 10, 24, 0, 4, 0, 0, 0, 0, 11, 0]}, "mean_frequency_cm-1": 210, "mean_frequency_by_element_cm-1": {"Sc": 179, "Al": 224, "O": 372}, "debye_temperature_of_the_mean_frequency_K": 403, "widest_gap_cm-1": 101, "branch_groups": [{"branches": 23, "range_cm-1": [0, 246], "kinetic_energy_percent": {"Sc": 72, "Al": 26}}, {"branches": 1, "range_cm-1": [284, 295], "kinetic_energy_percent": {"Sc": 96}}, {"branches": 3, "range_cm-1": [396, 427], "kinetic_energy_percent": {"O": 83, "Sc": 16}}], "zero_point_energy_meV_per_atom": 39.1, "vibrational_free_energy_meV_per_atom": {"50 K": 39, "100 K": 37, "200 K": 23, "298 K": -1, "600 K": -117, "1000 K": -329}, "vibrational_entropy_J_per_K_mol_atoms": {"50 K": 1.5, "100 K": 7.3, "200 K": 19.1, "298 K": 27.8, "600 K": 44.4, "1000 K": 56.9}, "isochoric_heat_capacity_J_per_K_mol_atoms": {"50 K": 4.2, "100 K": 13.0, "200 K": 20.4, "298 K": 22.7, "600 K": 24.3, "1000 K": 24.7}, "isochoric_specific_heat_at_298_K_J_per_g_K": 0.601, "mean_on_site_force_constant_N_per_m": {"Sc": 95, "Al": 82, "O": 137}, "rms_displacement_along_one_axis_at_298_K_Å": {"Sc": 0.09, "Al": 0.087, "O": 0.083}, "rms_displacement_along_one_axis_at_0_K_Å": {"Sc": 0.049, "Al": 0.054, "O": 0.057}}, "structure": {"cell": {"a": 8.831}, "sites": [["Sc", "24e", 0.2489, 0, 0], ["Al", "8c", 0.25, 0.25, 0.25], ["O", "4a", 0, 0, 0]], "relaxed_in": "r²SCAN", "starting_structure": "a calculated one from the Alexandria database"}, "ground_state": {"method": "r²SCAN", "program": "dft", "energy_above_hull_meV_per_atom": 40, "magnetic_order": "antiferromagnetic", "kind_of_order_is_decided_in_this_method": false}, "notes_on_the_results": {"notes": ["The zone's boundary is listed only where a wave doubles the cell. The softest mode there has 89% of its kinetic energy on Sc, and moves the atoms mostly across the wavevector. Sc moves furthest.", "The forces are those of its calculated antiferromagnetic order at 0 K.", "The remaining notes are on the crystal's structure and ground state.", "The magnetic order is undecided, since the lowest states are too close to rank with confidence. DFT often gives a metal weak moments that the real one lacks, so this one's may not be real.", "In its magnetic order, a distortion strains the crystal by up to 0.4%, which is averaged out in the structure that is given."]}, "run_times": {"this_property": ["r²SCAN single point, 31 runs (spin-polarised): from 24 s (18 atoms, 256 k-points) to 9.5 min (36 atoms, 128 k-points) on 16 vCPUs, summing to 1.9 h.", "phonopy, phonon spectrum and thermal properties from given force constants (9 atoms): 2 s on 4 vCPUs (AMD EPYC).", "phonopy, phonon density of states from given force constants (9 atoms): 2 s on 4 vCPUs (AMD EPYC).", "phonopy, phonon dispersion from given force constants (9 atoms): 2 s on 4 vCPUs (AMD EPYC).", "Together these used 31 vCPU-hours."]}}